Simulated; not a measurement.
{"formula": "KOH·H2O", "space_group": "P2_1/c", "property": "relaxed structure and formation energy", "method": {"name": "r²SCAN", "program": "dft", "known_error": "On oxides and halides in our tests, it missed measured formation enthalpies by 0.07 eV per atom and volumes by 1% on average. Its competing phases and elements may have used one too. Put on one zero, their energies agreed within 0.13 meV per atom in nine of ten, but about one magnetic run in fifty ended in another state."}, "notes": ["A learned potential took the relaxation's first steps, and DFT finished it. No distortion of lower symmetry was looked for, except any that an order of spins or orbitals brings, so the crystal may be unstable against one.", "The hull is built from a list of measured and predicted phases of these elements, in the same method. Most of those were relaxed by a learned potential and then loosely by DFT, which in a few left the potential's cell as it was.", "The formation energy leaves out zero-point energy, which matters with so much hydrogen.", "A label such as O1 counts that element's sites, in the structure's order.", "The formation energy is relative to bcc K, O₂ molecules and H₂ molecules.", "The gap in r²SCAN is typically 20 to 30% too narrow, by our tests."], "structure": {"cell": {"a": 5.817, "b": 5.734, "c": 7.827, "beta": 109.53}, "sites": [["K", "4e", 0.2031, 0.2448, 0.4248], ["O", "4e", 0.1552, 0.7438, 0.4142], ["O", "4e", 0.4448, 0.6368, 0.7372], ["H", "4e", 0.269, 0.701, 0.5399], ["H", "4e", 0.2685, 0.7089, 0.8462], ["H", "4e", 0.488, 0.0271, 0.2469]], "relaxed_in": "r²SCAN", "before_relaxation": {"source": "a calculated one from the Materials Project", "space_group": "P2_1/c", "cell": {"a": 5.781, "b": 5.692, "c": 7.875, "beta": 109.79}, "sites": [["K", "4e", 0.1996, 0.2449, 0.4234], ["O", "4e", 0.1569, 0.7439, 0.4148], ["O", "4e", 0.4445, 0.6416, 0.7374], ["H", "4e", 0.271, 0.7031, 0.5415], ["H", "4e", 0.2708, 0.7106, 0.8461], ["H", "4e", 0.4865, 0.0245, 0.2468]]}}, "values": {"formation_energy_eV_per_atom": -1.302, "energy_above_hull_meV_per_atom": 0, "cohesive_energy_eV_per_atom": 3.56, "band_gap_eV": 5.17, "gap_is_direct": false, "least_direct_gap_eV": 5.2, "density_g_per_cm3": 2.0, "volume_Å3_per_atom": 10.25, "magnetic_order": "none", "dimensions_of_bonding": 3, "is_polar": false, "nearest_neighbours_Å": {"O–H": 0.97, "K–O": 2.77}, "neighbours": {"K": "8 O at 2.77 to 3.27 Å [2 more O at 3.52 to 3.62 Å]", "O1": "2 H at 1.01 and 1.02 Å (104° apart) and 4 K (2 at 2.77, 1 at 2.87 and 1 at 2.88 Å)", "O2": "1 H at 0.97 Å and 4 K (2 at 2.82 to 2.83 and 2 at 3.21 to 3.27 Å, the nearest two 88° apart)", "H1": "1 O at 1.02 Å, facing 1 O at 1.58 Å (O–H···O 179°)", "H2": "1 O at 1.01 Å, facing 1 O at 1.59 Å (O–H···O 179°)", "H3": "1 O at 0.97 Å, facing 1 O at 1.96 Å (O–H···O 177°)"}, "shortest_distances_of_other_pairs_Å": {"K–K": 3.91}, "lowest_mixture_of_other_formulas": [{"formula": "KOH·2H2O", "space_group": "Fdd2", "share_of_atoms": 0.75, "formation_energy_eV_per_atom": -1.222, "structure_is_from": "the Materials Project"}, {"formula": "KOH", "space_group": "P2_1/c", "share_of_atoms": 0.25, "formation_energy_eV_per_atom": -1.441, "structure_is_from": "the Materials Project"}], "energy_above_that_mixture_meV_per_atom": -26}, "measured": ["Measured on KOH(H2O) (phase not stated): formation enthalpy -179.6 kcal/mol (298 K).", "Measured on KOH(H2O) (phase not stated): formation enthalpy -179 kcal/mol (298.15 K)."], "notes_on_the_results": {"notes": ["Another structure of this formula, one built by analogy with a form of RbO₂H₃, in space group Cmc2_1, lies 3 meV per atom above the crystal, which counts as a tie, and has nearly the same volume.", "The relaxed crystal is itself among the listed phases, one from the Materials Project, and the Materials Project or the COD lists a sample in its space group.", "No moments survive from a start with parallel spins.", "The band gap is indirect, from the zone-boundary point k = (0.5, 0, 0) to Γ. The least direct gap lies at Γ. Here k is in the reciprocal axes of the conventional cell."]}, "run_times": {"relaxation_and_ground_state": ["The learned potential PET-MAD, first guess at the structure, which DFT may not use (24 atoms): 15 s on 4 vCPUs (AMD EPYC).", "r²SCAN single point (24 atoms, 36 k-points, spin-polarised): 8 s on 4 vCPUs (AMD EPYC).", "r²SCAN single point (24 atoms, 160 k-points): 7 s on 16 vCPUs (AMD EPYC).", "r²SCAN relaxation (24 atoms, 36 k-points, 6 steps): 8 s on 16 vCPUs (AMD EPYC).", "r²SCAN single point with band energies (24 atoms, 36 k-points, bands at 107 k-points): 9 s on 16 vCPUs (AMD EPYC).", "r²SCAN single point with band energies, 2 runs (24 atoms, 36 k-points): 8 s (bands at 11 k-points) and 12 s (bands at 22 k-points) on 4 vCPUs (AMD EPYC).", "Together these used 9.3 vCPU-minutes."]}}